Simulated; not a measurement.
{"formula": "Na2Cr2TiS6", "space_group": "C2/m", "property": "Bader charges", "method": {"name": "r²SCAN, with Bader's analysis of the density", "program": "our DFT code", "known_error": "In our tests on over 100 crystals, our DFT code's and VASP's mean charges of an element differed by 0.01 e in the median, and by about 0.3 e at most, in perchlorates, where our DFT code's match a calculation with all the electrons."}, "notes": ["A Bader charge is not an oxidation state: in a salt it's usually smaller, and in an alloy it also counts how the atoms share the space.", "Our own script averages the atoms' charges, and gives any maximum of the density on a bond between two like atoms of a non-metal or metalloid to those atoms.", "The remaining notes are on the crystal's structure and ground state.", "r²SCAN can choose the wrong magnetic order, or give one to a crystal that really has none."], "caution": "The crystal's structure or ground state is in some doubt; see the notes after the results.", "values": {"mean_charges_e": {"Na": 0.86, "Cr": 1.42, "Ti": 1.91, "S": -1.08}, "mean_basin_volumes_Å3": {"Na": 9.2, "Cr": 9.6, "Ti": 8.8, "S": 27.5}}, "structure": {"cell": {"a": 6.066, "b": 10.448, "c": 6.987, "beta": 106.52}, "sites": [["Na", "4g", 0, 0.1668, 0], ["Cr", "4h", 0, 0.3342, 0.5], ["Ti", "2c", 0, 0, 0.5], ["S", "4i", 0.2675, 0, 0.2967], ["S", "8j", 0.2343, 0.1683, 0.7006]], "relaxed_in": "r²SCAN", "starting_structure": "a calculated one from the Alexandria database"}, "ground_state": {"method": "r²SCAN", "program": "our DFT code", "energy_above_hull_meV_per_atom": 0, "magnetic_order": "antiferromagnetic"}, "notes_on_the_results": {"notes": ["The remaining notes are on the crystal's structure and ground state.", "Without a U, the gap in r²SCAN of a compound with moments on an open d shell can be several times too narrow."]}, "run_times": {"this_property": ["Our DFT code, r²SCAN single point with Bader charges (22 atoms, 96 k-points, spin-polarised): 50 s on 16 vCPUs (Intel Xeon)."]}}